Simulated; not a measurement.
{"formula": "Rb2KPb2F7", "space_group": "C2/m", "property": "relaxed structure and formation energy", "method": {"name": "r²SCAN", "program": "dft", "known_error": "On oxides and halides in our tests, it missed measured formation enthalpies by 0.07 eV per atom and volumes by 1% on average. Its competing phases and elements may have used any of our builds. Put on one zero, their energies agreed within 0.13 meV per atom in nine of ten, but about one magnetic run in fifty ended in another state."}, "notes": ["A learned potential took the relaxation's first steps, and DFT finished it. No distortion of lower symmetry was looked for, except any that an order of spins or orbitals brings, so the crystal may be unstable against one.", "The values with spin–orbit coupling rest on a further run, with no atom moved. All the others leave it out. In our tests on four compounds of Pb, formation energies lay 0.12 eV per atom below measured enthalpies on average without the coupling, and 0.03 below with it.", "The hull is built from a list of measured and predicted phases of these elements, in the same method. Most of those were relaxed by a learned potential and then loosely by DFT, which in a few left the potential's cell as it was.", "Without spin–orbit coupling, which lowers free atoms of Tl, Pb, Bi and Po, the cohesive energy is too high.", "A label such as F1 counts that element's sites, in the structure's order.", "The formation energy is relative to bcc Rb, bcc K, fcc Pb and F₂ molecules.", "Our list of phases has no other structure of this formula, so none was compared.", "Without spin–orbit coupling, the gap in r²SCAN of a halide of Tl or Pb is typically about 10% too narrow.", "With spin–orbit coupling a gap in r²SCAN is usually too narrow, so it needn't be nearer the real one than the gap without."], "structure": {"cell": {"a": 5.862, "b": 7.266, "c": 12.355, "beta": 102.22}, "sites": [["Rb", "4i", 0.1886, 0, 0.3769], ["K", "2a", 0, 0, 0], ["Pb", "4i", 0.404, 0, 0.8028], ["F", "2b", 0, 0.5, 0], ["F", "4i", 0.2814, 0, 0.6007], ["F", "8j", 0.0918, 0.1857, 0.8146]], "relaxed_in": "r²SCAN", "before_relaxation": {"source": "a calculated one from the Alexandria database", "space_group": "C2/m", "cell": {"a": 6.33, "b": 7.16, "c": 12.385, "beta": 102.58}, "sites": [["Rb", "4i", 0.1794, 0, 0.3752], ["K", "2a", 0, 0, 0], ["Pb", "4i", 0.3901, 0, 0.8012], ["F", "2b", 0, 0.5, 0], ["F", "4i", 0.2713, 0, 0.5986], ["F", "8j", 0.0966, 0.199, 0.8134]]}}, "values": {"formation_energy_eV_per_atom": -2.675, "energy_above_hull_meV_per_atom": 68, "cohesive_energy_eV_per_atom": 3.85, "band_gap_eV": 4.21, "gap_is_direct": false, "least_direct_gap_eV": 4.91, "density_g_per_cm3": 4.89, "volume_Å3_per_atom": 21.43, "magnetic_order": "none", "formation_energy_with_spin_orbit_eV_per_atom": -2.618, "band_gap_with_spin_orbit_eV": 3.94, "least_direct_gap_with_spin_orbit_eV": 4.02, "dimensions_of_bonding": 3, "is_polar": false, "nearest_neighbours_Å": {"Pb–F": 2.3, "Rb–F": 2.7, "K–F": 2.81}, "neighbours": {"Rb": "9 F (5 at 2.70 to 3.06 and 4 at 3.64 to 3.71 Å) and 1 Pb at 3.59 Å [1 more Pb at 3.71 Å]", "K": "6 F (4 at 2.81 and 2 at 2.93 Å)", "Pb": "6 F at 2.30 to 2.53 Å", "F1": "2 Pb at 2.38 Å (180° apart) and 2 K at 2.93 Å", "F2": "1 Pb at 2.45 Å and 5 Rb (3 at 2.70 to 3.06 and 2 at 3.64 Å)", "F3": "2 Pb at 2.30 and 2.53 Å (150° apart), 1 K at 2.81 Å and 1 Rb at 2.91 Å"}, "shortest_distances_of_other_pairs_Å": {"K–Pb": 3.74}, "lowest_mixture_of_other_formulas": [{"formula": "RbPbF3", "space_group": "Pnma", "share_of_atoms": 0.833, "formation_energy_eV_per_atom": -2.706, "structure_is_by_analogy": true}, {"formula": "KF", "space_group": "Fm-3m", "share_of_atoms": 0.167, "formation_energy_eV_per_atom": -2.929, "structure_is_from": "the Materials Project"}], "energy_above_that_mixture_meV_per_atom": 68}, "notes_on_the_results": {"notes": ["Through its 6 F, Pb shares corners with 5 Pb (Pb–F–Pb 150 to 180°). That count leaves out Rb and K.", "No moments survive from a start with parallel spins.", "The band gap is indirect, from the zone-boundary point k = (0, 1, 0) to Γ. The least direct gap lies at the zone-boundary point k = (0.5, 0.5, 0). Here k is in the reciprocal axes of the conventional cell."]}, "run_times": {"relaxation_and_ground_state": ["The learned potential PET-MAD, first guess at the structure, which DFT may not use (12 atoms): 10 s on 4 vCPUs (AMD EPYC).", "r²SCAN single point, 3 runs (12 atoms): from 10 s (24 k-points) to 26 s (147 k-points) on 4 vCPUs (Intel Xeon), summing to 53 s.", "r²SCAN relaxation (12 atoms, 48 k-points, 6 steps): 9 s on 16 vCPUs (Intel Xeon).", "r²SCAN single point with band energies (12 atoms, 48 k-points, bands at 94 k-points): 13 s on 16 vCPUs (Intel Xeon).", "r²SCAN single point with band energies (12 atoms, 48 k-points, bands at 32 k-points): 23 s on 4 vCPUs (Intel Xeon).", "r²SCAN+SOC single point with band energies, 2 runs (12 atoms, 24 k-points): 7 s (bands at 10 k-points) and 21 s (with a search for the band edges over many further k-points) on 16 vCPUs (Intel Xeon).", "Together these used 19 vCPU-minutes."]}}